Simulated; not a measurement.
{"formula": "CsPm(SeO4)2", "space_group": "P-3", "property": "band gap", "method": {"name": "HSE06, without phonons or spin–orbit coupling", "program": "our DFT code"}, "notes": ["Real 4f levels can lie within the gap, and absorb light below it.", "The remaining notes are on the crystal's structure and ground state.", "Pm is calculated as trivalent, with its 4f electrons held in the core, so their moment and levels are left out. Its PAW file is pslibrary's, regenerated with an added f projector that was set by agreement with VASP."], "values": {"band_gap_eV": 6.2, "gap_type": "direct", "valence_top_at": "Γ", "conduction_bottom_at": "Γ", "least_direct_gap_eV": 6.2}, "structure": {"cell": {"a": 5.552, "c": 8.979}, "sites": [["Cs", "1a", 0, 0, 0], ["Pm", "1b", 0, 0, 0.5], ["Se", "2d", "1/3", "2/3", 0.2743], ["O", "2d", "1/3", "2/3", 0.0944], ["O", "6g", 0.0878, 0.3646, 0.3396]], "relaxed_in": "r²SCAN", "starting_structure": "a calculated one from the Alexandria database"}, "ground_state": {"method": "r²SCAN", "program": "our DFT code", "energy_above_hull_meV_per_atom": 0, "band_gap_eV": 4.95, "magnetic_order_without_4f_moments": "none"}, "notes_on_the_results": {"on_the_method": {"known_error": "In our tests on 19 crystals other than halides to which it gave over 6 eV, HSE06 missed the measured gap, mostly an edge of absorption, by 0.65 eV on average, and was usually too narrow."}}, "run_times": {"this_property": ["Our DFT code, HSE06 single point (12 atoms, 24 k-points): 22 s on 16 vCPUs (Intel Xeon)."]}}